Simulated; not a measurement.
{"formula": "CaIn4Ga2", "space_group": "P4/nbm", "property": "optical response and colour of a metal", "method": {"name": "r²SCAN", "program": "dft", "known_error": "In our tests on 21 metals, its reflectance near 633 nm missed the measured one by 4 percentage points in the median, but by 19 to 28 in copper, TiN and AuAl₂, and in an earlier test by 38 in VN."}, "notes": ["The spectrum is that of independent particles, without local fields or spin–orbit coupling. The free electrons' damping isn't calculated, but taken as 0.1 eV. The transitions between bands are smeared by 0.1 eV, and their lifetimes, which would smooth peaks and dips, are left out.", "A reflectance is a flat surface's at normal incidence, and the colour is that of its mirror reflection in daylight. They and ε are means over polarisations. The film is free-standing and has that mean ε, and the sunlight is AM1.5G. The sphere is far smaller than the wavelength, and a value for a range is a mean over photon energy.", "The lowest plasmon is taken as the first energy at which ε₁ rises through zero with an ε₂ under 2, or under 5 if that zero is sharp. The strongest peak of energy loss can lie far higher. Over 8 eV ε₁ often grazes zero, so the plasmon can be many eV wide, and another zero could have counted. Its energy hasn't been tested against measurement."], "structure": {"origin_choice": 2, "cell": {"a": 6.429, "c": 8.337}, "sites": [["Ca", "2c", 0.75, 0.25, 0], ["In", "8m", 0.0436, 0.9564, 0.3355], ["Ga", "4g", 0.25, 0.25, 0.1466]], "relaxed_in": "r²SCAN", "starting_structure": "a calculated one, made by putting other elements into a structure from the Materials Project or the Crystallography Open Database and relaxing it with the learned potential PET-OMat"}, "values": {"unscreened_plasma_energy_of_free_electrons_eV": 4.6, "least_unscreened_plasma_energy_over_polarisations_eV": 3.34, "polarisation_of_plasmon_and_onset": "across c", "lowest_plasmon_eV": 11.78, "interband_onset_eV": null, "reflectance_percent": {"450 nm": 72, "550 nm": 67, "633 nm": 66, "650 nm": 66}, "permittivity_at_633_nm": {"ε1": -3.8, "ε2": 38}, "interband_ε2": {"0.5 eV": 37, "0.75 eV": 26, "1 eV": 39, "1.25 eV": 38, "1.5 eV": 38, "2 eV": 37, "3 eV": 15, "5 eV": 3.7}, "plasmonic_quality_−ε1/ε2_at_633_nm": 0.1, "colour_CIELAB": {"L*": 86, "a*": 0, "b*": -3, "C*": 3}, "sunlight_absorbed_by_an_opaque_piece_percent": 33, "daylight_through_a_10_nm_film_percent": 11, "width_of_hyperbolic_range_eV": 0.0, "absorption_of_a_small_sphere_in_water_um2_per_um3": {"400 to 700 nm": 8.7, "700 to 1350 nm": 3.3}, "mean_interband_ε2_from_800_to_2500_nm": 34}, "ground_state": {"method": "r²SCAN", "program": "dft", "energy_above_hull_meV_per_atom": 14, "magnetic_order": "none"}, "notes_on_the_results": {"notes": ["The free electrons' plasma energy is 4.60 eV (5.1 across c and 3.3 along c). The plasmon is given for light polarised across c, where the crystal conducts best. That polarisation's ε₁ first rises through zero at 0.89 eV, but with an ε₂ of 32 that is too damped to count as a plasmon. The lowest zero that is sharp, or has little loss, is the plasmon at 11.78 eV.", "Up to 8 eV, the mean ε₂ of the transitions between bands has a local peak of 41 at 1.7 eV. For light polarised across c, the ε₂ of the transitions between bands is already over 1 at 0.3 eV, the lowest energy that is looked at, so no onset is given. A clear window, in which it stays under 1 just above the plasmon, is looked for only where the plasmon lies under 5 eV.", "At 633 nm, by axis, ε is −8.9 + 33i across c and 6.3 + 46i along c. Depending on the polarisation, it reflects 66% across c and 64% along c, a contrast of 2 points.", "The absorption of a small sphere of it in water has no strong, clear peak between 0.5 and 5 eV, but rises to 77 μm² per μm³ by 5 eV. The sphere's plasmon needs ε₁ near −3.5 and a small ε₂.", "From 1.62 eV to 2.14 eV, ε₁ is negative for one polarisation and positive for another, and that is the widest of several such stretches. But to count as hyperbolic it has to be larger in size than ε₂ in both, and no such range is 0.05 eV wide. Within that stretch it comes nearest at 1.85 eV, where ε is −8.6 + 36i across c and 11 + 45i along c."]}, "run_times": {"this_property": ["r²SCAN single point with independent-particle optics (14 atoms, 192 k-points, 48-point k-mesh for the optics, 196 bands, k·p interpolation between the k-points): 2.8 min on 4 vCPUs (Intel Xeon)."]}}